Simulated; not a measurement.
{"material": "amorphous SiO₂/largely crystalline HfO₂ with an oxide layer of 75% Ba and 25% Mg", "family": "dipole layers between amorphous silica and largely crystalline hafnia", "design": {"dopant": "Ba", "codopant": "Mg", "share": 25}, "added_cations_1e14_per_cm2": {"Ba": 5.44, "Mg": 1.81}, "method": "Learned potentials made this structure. NEP89 quenched the two films, and PET-MAD relaxed them, and then, with every mass set to 25 u, melted the middle of the stack at 5000 K, held it at 3200 K for 4.5 ps, cooled it to 1400 K in 9 ps and then to 100 K, and relaxed it. r²SCAN at 500 eV (PAW, Γ point, dipole correction) then relaxed it for up to 12 steps, towards 0.12 eV/Å. Atoms tagged 0 stayed where the potentials put them, and those tagged 2 moved as one body. The undoped stacks' and crystalline oxides' values were calculated beforehand in the DFT code, with the same PAW files. A threshold shift is the vacuum step of a blank, which is the same stack with a layer of HfO₂, less this stack's.", "check_against_measurements": "This method missed its check: for six elements, differences between mean shifts were 0.32 V off, where 0.25 was allowed and predicting no change gives 0.44. That supports a large change's direction, and not its size. The other quantities are unchecked. No measured shift was compared for Ba.", "limits": "There is no silicon channel, gate metal or fixed charge, and the layer was put at the interface by hand. The potentials have no explicit long-range electrostatics. PET-MAD's energies favour large dipoles more than r²SCAN's do, so it probably exaggerates differences between layers. The slab's free faces can set its gap. The melt's height is fixed by an assumed volume for each oxide, which the added thickness mostly repeats.", "note": "This is one small glass. Its step scatters from glass to glass by 0.6 to 1.2 V, depending on the layer, so only the mean of many is a prediction. A state's shares are as the DFT code divides it among the atoms, and another division would give other shares.", "zero_of_the_shifts": "The blank only adds HfO₂ to HfO₂, which should shift nothing, yet its vacuum step lies 0.26 ± 0.05 V from that of the stack with no layer, for an unknown cause. So the zero of these shifts is unsure by about that much, and those from the blank were mostly more negative than the measured ones.", "threshold_shift_of_all_cells_V": {"mean": -1.314, "standard_error": 0.082, "cells": 126, "mean_from_the_stack_with_no_layer": -1.048}, "r2SCAN": {"vacuum_step_hafnia_less_silica_eV": -0.152, "slab_gap_eV": 4.151, "highest_filled_state_shares": {"Si": 0.0, "O": 0.94, "Hf": 0.04, "Ba": 0.01, "Mg": 0.01}, "lowest_empty_state_shares": {"Si": 0.17, "O": 0.64, "Hf": 0.05, "Ba": 0.08, "Mg": 0.06}, "threshold_shift_V": -1.68, "largest_force_left_eV_per_angstrom": 0.074, "dopants": {"Ba": {"effective_coordination_number": 6.05, "oxygen_bond_angstrom": 2.739, "share_of_its_oxygens_on_Si": 0.42, "share_of_its_oxygens_on_Hf": 0.65}, "Mg": {"effective_coordination_number": 3.13, "oxygen_bond_angstrom": 1.933, "share_of_its_oxygens_on_Si": 0.71, "share_of_its_oxygens_on_Hf": 0.29}}, "Si_O_Si_bridges": 43, "oxygens_on_one_Si": 10, "O_O_bonds": 0}, "structure_from_the_learned_potentials": {"cell_angstrom": [10.5, 10.5, 30.0], "elements": "Si O O O O Si O Si O O O O O O O O Si O O O O Si Si O Si Si Si Si O O O O O O O O O Si O O O Si Si O O O Si O Si Si Si Si O O Si O O O O O O O Si Si O O Si Si O Si O O Hf O O O Hf O O Hf O Hf Hf Hf O O O Hf Hf Hf O O O O O O O O O O O Hf O Hf Hf O O O Hf Hf O Hf O Hf O O O O O Hf Hf O O O O O Hf O O O O Hf Hf O Hf O O O O O O O Hf Hf O Ba Ba O O Ba O O Mg Mg O Ba O Ba O Ba", "tags": "1111100110011010000000000111011101111111110010011001101101101011000000012121111111212112121212121221222211211111112122222122211122122111222212221111111111111111", "positions_angstrom": [[1.267, 9.978, 11.858], [1.78, 3.158, 13.798], [7.914, 9.372, 13.126], [4.873, 10.094, 13.154], [4.137, 0.15, 10.699], [8.188, 0.898, 7.131], [1.486, 5.811, 5.482], [3.95, 0.572, 12.253], [8.78, 9.132, 10.672], [5.612, 6.841, 7.478], [10.018, 4.666, 8.741], [0.044, 2.67, 11.826], [1.453, 8.434, 12.226], [2.063, 1.444, 8.102], [3.222, 8.457, 14.257], [3.98, 1.221, 6.153], [5.26, 0.381, 6.724], [0.76, 6.857, 7.797], [5.217, 0.581, 8.324], [10.128, 4.132, 6.235], [8.543, 2.496, 7.457], [6.962, 6.324, 8.277], [1.515, 7.2, 6.391], [6.756, 0.891, 6.319], [4.861, 9.972, 9.433], [4.526, 9.432, 14.655], [9.386, 2.229, 10.801], [8.765, 10.1, 12.024], [9.312, 0.175, 6.156], [5.846, 3.526, 11.06], [7.49, 5.158, 12.296], [4.072, 0.066, 15.695], [3.102, 7.544, 6.605], [10.333, 10.368, 12.472], [4.258, 2.117, 12.585], [2.386, 0.341, 12.667], [6.254, 9.345, 10.058], [2.266, 5.408, 11.403], [1.48, 10.315, 10.303], [10.243, 1.613, 9.536], [6.745, 5.578, 9.737], [7.177, 4.447, 10.882], [1.259, 4.335, 6.195], [4.125, 8.691, 8.739], [1.728, 5.878, 9.957], [7.865, 5.227, 7.411], [2.407, 1.551, 6.472], [1.542, 6.92, 16.992], [2.265, 7.553, 13.317], [0.943, 5.465, 8.618], [9.067, 4.085, 7.49], [7.767, 9.16, 9.416], [8.387, 1.108, 11.47], [0.387, 9.993, 8.021], [0.575, 7.259, 15.714], [3.304, 4.19, 11.183], [1.448, 0.438, 5.776], [8.372, 3.446, 10.389], [4.752, 4.467, 13.412], [7.754, 7.709, 8.71], [0.919, 5.075, 12.21], [8.077, 10.421, 8.476], [0.499, 3.73, 13.019], [4.582, 3.664, 12.052], [0.643, 8.482, 5.838], [5.111, 9.277, 6.399], [0.287, 9.986, 6.398], [4.492, 8.036, 7.283], [2.027, 2.975, 5.738], [0.948, 0.635, 9.022], [1.867, 4.512, 7.698], [3.069, 6.557, 12.283], [8.414, 9.704, 22.98], [5.132, 3.085, 18.851], [4.533, 9.698, 24.466], [8.597, 2.73, 20.895], [2.511, 0.756, 20.244], [9.964, 3.038, 16.992], [8.213, 4.716, 18.916], [4.448, 7.766, 20.317], [9.686, 6.43, 15.817], [7.371, 6.759, 19.224], [0.579, 0.943, 24.077], [1.163, 3.048, 18.081], [7.298, 0.956, 22.696], [8.518, 6.318, 20.898], [7.326, 6.417, 17.233], [5.83, 0.95, 24.09], [8.954, 5.017, 17.038], [3.171, 6.188, 22.986], [8.679, 0.818, 15.57], [1.724, 9.69, 24.504], [8.632, 9.859, 20.891], [4.533, 6.192, 24.467], [3.224, 6.096, 20.808], [1.725, 6.188, 24.504], [0.476, 2.986, 20.111], [6.978, 6.204, 24.518], [1.728, 2.689, 24.503], [9.001, 7.964, 18.782], [4.583, 4.448, 22.502], [0.581, 7.941, 24.081], [4.579, 0.946, 22.505], [0.58, 4.441, 24.08], [4.496, 1.945, 17.241], [3.314, 7.676, 18.696], [4.536, 2.7, 24.459], [5.528, 5.885, 19.73], [9.65, 4.527, 20.324], [9.986, 8.302, 20.452], [7.692, 3.88, 15.938], [8.07, 1.977, 16.903], [2.794, 4.454, 18.698], [1.869, 6.225, 18.924], [9.826, 0.955, 22.493], [3.234, 2.581, 20.864], [9.83, 7.949, 22.497], [4.583, 7.94, 22.508], [9.783, 9.704, 24.451], [5.83, 4.45, 24.092], [8.416, 6.204, 22.986], [3.471, 9.579, 20.878], [7.301, 7.952, 22.7], [6.979, 2.702, 24.512], [6.976, 9.702, 24.509], [0.742, 9.896, 20.436], [4.274, 4.269, 20.162], [0.312, 8.851, 15.657], [2.052, 0.941, 22.689], [9.784, 6.199, 24.459], [0.568, 6.557, 20.355], [8.414, 2.705, 22.981], [3.169, 9.692, 22.987], [3.767, 0.656, 18.766], [9.838, 1.118, 20.215], [6.177, 8.406, 19.598], [9.828, 4.452, 22.496], [2.056, 7.939, 22.696], [7.301, 4.457, 22.701], [2.052, 4.44, 22.69], [0.211, 4.978, 18.383], [9.786, 2.7, 24.453], [5.832, 7.948, 24.094], [3.169, 2.692, 22.982], [9.756, 3.817, 13.999], [4.99, 5.803, 16.506], [8.094, 8.879, 16.03], [8.674, 1.101, 18.647], [4.687, 3.425, 15.985], [0.53, 1.162, 14.923], [6.306, 1.111, 17.233], [1.064, 1.105, 18.781], [7.939, 4.213, 13.982], [3.542, 3.256, 14.493], [2.395, 2.236, 16.734], [6.313, 0.605, 19.994], [1.346, 6.743, 14.352], [2.25, 9.557, 17.275], [5.663, 8.355, 15.007], [6.233, 7.612, 12.419]]}, "structure_after_r2SCAN": {"cell_angstrom": [10.5, 10.5, 30.0], "elements": "Si O O O O Si O Si O O O O O O O O Si O O O O Si Si O Si Si Si Si O O O O O O O O O Si O O O Si Si O O O Si O Si Si Si Si O O Si O O O O O O O Si Si O O Si Si O Si O O Hf O O O Hf O O Hf O Hf Hf Hf O O O Hf Hf Hf O O O O O O O O O O O Hf O Hf Hf O O O Hf Hf O Hf O Hf O O O O O Hf Hf O O O O O Hf O O O O Hf Hf O Hf O O O O O O O Hf Hf O Ba Ba O O Ba O O Mg Mg O Ba O Ba O Ba", "tags": "1111100110011010000000000111011101111111110010011001101101101011000000012121111111212112121212121221222211211111112122222122211122122111222212221111111111111111", "positions_angstrom": [[1.234, 9.948, 11.853], [1.716, 3.12, 13.749], [7.841, 9.328, 13.081], [4.768, 9.983, 13.153], [4.104, 0.121, 10.687], [8.188, 0.898, 7.131], [1.486, 5.811, 5.482], [3.903, 0.504, 12.248], [8.8, 9.099, 10.646], [5.612, 6.841, 7.478], [10.018, 4.666, 8.741], [0.05, 2.548, 11.759], [1.476, 8.391, 12.114], [2.063, 1.444, 8.102], [3.065, 8.341, 14.268], [3.98, 1.221, 6.153], [5.26, 0.381, 6.724], [0.76, 6.857, 7.797], [5.217, 0.581, 8.324], [10.128, 4.132, 6.235], [8.543, 2.496, 7.457], [6.962, 6.324, 8.277], [1.515, 7.2, 6.391], [6.756, 0.891, 6.319], [4.861, 9.972, 9.433], [4.364, 9.327, 14.65], [9.359, 2.167, 10.751], [8.736, 10.044, 12.011], [9.312, 0.175, 6.156], [5.814, 3.46, 10.933], [7.448, 5.083, 12.24], [3.864, -0.038, 15.661], [3.102, 7.544, 6.605], [10.297, 10.28, 12.489], [4.255, 2.051, 12.542], [2.339, 0.316, 12.667], [6.255, 9.351, 10.054], [2.205, 5.312, 11.392], [1.452, 10.334, 10.31], [10.212, 1.599, 9.464], [6.733, 5.553, 9.709], [7.153, 4.389, 10.824], [1.259, 4.335, 6.195], [4.125, 8.691, 8.739], [1.746, 5.863, 9.946], [7.865, 5.227, 7.411], [2.407, 1.551, 6.472], [1.27, 6.783, 16.888], [2.123, 7.474, 13.284], [0.943, 5.465, 8.618], [9.067, 4.085, 7.49], [7.765, 9.158, 9.418], [8.372, 1.047, 11.431], [0.387, 9.993, 8.021], [0.307, 7.172, 15.626], [3.255, 4.102, 11.143], [1.448, 0.438, 5.776], [8.352, 3.389, 10.339], [4.793, 4.392, 13.305], [7.754, 7.709, 8.71], [0.81, 4.968, 12.104], [8.077, 10.421, 8.476], [0.428, 3.633, 12.949], [4.577, 3.586, 11.955], [0.643, 8.482, 5.838], [5.111, 9.277, 6.399], [0.287, 9.986, 6.398], [4.492, 8.036, 7.283], [2.027, 2.975, 5.738], [0.948, 0.635, 9.022], [1.867, 4.512, 7.698], [2.965, 6.42, 12.343], [8.077, 9.567, 22.907], [4.828, 2.995, 18.827], [4.196, 9.56, 24.393], [8.248, 2.579, 20.805], [2.231, 0.625, 20.192], [9.714, 2.924, 16.942], [7.883, 4.568, 18.828], [4.134, 7.639, 20.25], [9.416, 6.333, 15.706], [7.049, 6.628, 19.157], [0.242, 0.806, 24.004], [0.876, 2.937, 18.068], [6.962, 0.818, 22.624], [8.195, 6.18, 20.815], [7.038, 6.3, 17.164], [5.494, 0.813, 24.018], [8.682, 4.942, 16.984], [2.834, 6.051, 22.913], [8.431, 0.749, 15.492], [1.388, 9.553, 24.431], [8.305, 9.734, 20.81], [4.197, 6.055, 24.395], [2.893, 5.976, 20.728], [1.389, 6.05, 24.432], [0.137, 2.874, 20.058], [6.642, 6.067, 24.445], [1.392, 2.552, 24.431], [8.685, 7.832, 18.7], [4.247, 4.311, 22.43], [0.245, 7.804, 24.008], [4.243, 0.808, 22.432], [0.244, 4.303, 24.007], [4.211, 1.88, 17.216], [3.044, 7.525, 18.591], [4.2, 2.563, 24.386], [5.209, 5.764, 19.666], [9.278, 4.365, 20.261], [9.659, 8.174, 20.392], [7.499, 3.78, 15.832], [7.82, 1.895, 16.825], [2.477, 4.341, 18.639], [1.552, 6.113, 18.854], [9.49, 0.818, 22.42], [2.907, 2.467, 20.794], [9.494, 7.812, 22.424], [4.247, 7.803, 22.435], [9.447, 9.567, 24.378], [5.493, 4.313, 24.02], [8.08, 6.067, 22.913], [3.145, 9.419, 20.795], [6.965, 7.815, 22.627], [6.642, 2.564, 24.44], [6.639, 9.564, 24.437], [0.424, 9.74, 20.36], [3.944, 4.16, 20.129], [0.054, 8.764, 15.624], [1.716, 0.803, 22.616], [9.448, 6.061, 24.386], [0.274, 6.488, 20.28], [8.078, 2.568, 22.909], [2.833, 9.554, 22.914], [3.507, 0.563, 18.731], [9.534, 0.967, 20.143], [5.856, 8.278, 19.509], [9.491, 4.315, 22.424], [1.72, 7.802, 22.623], [6.964, 4.32, 22.629], [1.716, 4.303, 22.618], [-0.109, 4.883, 18.328], [9.45, 2.563, 24.38], [5.495, 7.81, 24.022], [2.832, 2.555, 22.909], [9.651, 3.661, 13.89], [4.632, 5.788, 16.57], [7.891, 8.817, 16.158], [8.421, 0.945, 18.541], [4.373, 3.397, 15.977], [0.316, 1.167, 14.92], [6.034, 1.079, 17.166], [0.787, 0.992, 18.77], [7.838, 4.132, 13.928], [3.511, 3.216, 14.33], [2.108, 2.068, 16.764], [6.035, 0.509, 19.925], [1.08, 6.718, 14.236], [1.999, 9.457, 17.229], [5.508, 8.258, 15.003], [6.229, 7.524, 12.491]]}, "run_times": ["melt and quench of 2 cells with the learned potential PET-MAD, 64 runs (160 atoms): 1,938 to 5,224 s each on 4 vCPUs (AMD EPYC, Intel Xeon).", "r²SCAN relaxation, 127 runs (160 atoms): 118 to 1,087 s each on 16 vCPUs (AMD EPYC, Intel Xeon).", "HSE06 single point, 4 runs (160 atoms): 480 to 941 s each on 16 vCPUs (AMD EPYC, Intel Xeon)."]}